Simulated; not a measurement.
{"series": "Loss of NEtMe from Ti(NEtMe)3Z as a radical, in the gas", "what_changes": "the ligand Z, which stays", "about": "These values are gathered from the members' own records, and the series may have further members that aren't given here. A pair of members is compared in the methods that have both. The methods disagree on it if two put it in opposite orders, each by more than any stated margin, and it's otherwise too close to tell if one is within that margin. Signs are counted likewise. A percentage is null where the mean size is within the margin. Agreement between methods doesn't show that they're right.", "quantities": [{"quantity": "the reaction's enthalpy at 298 K, in kJ/mol", "methods_and_checks": ["Single points, in Gaussian bases, on PBE0-D3(BJ) structures, with shared vibrational and spin–orbit terms. CCSD(T) is in a triple-zeta basis, with MP2's correction to quadruple zeta. A member may never have been made. The check that follows covers only the members that are marked as within it. On 30 measured transition metals' bond enthalpies (nearly all to F, Cl or methyl, and none of them to Zr or Hf), ωB97M-V is off by a mean of 18 kJ/mol (4.8%), and passes the marks that were set beforehand."], "members": [{"member": "TiCp(NEtMe)3 (Z = Cp)", "ωB97M-V": 259.5, "PBE0-D3(BJ)": 258.8, "r²SCAN-D4": 273.0, "ωB97M(2)": 296.1}, {"member": "Ti(MeCp)(NEtMe)3 (Z = MeCp, methylcyclopentadienyl)", "ωB97M-V": 260.9, "PBE0-D3(BJ)": 258.9, "r²SCAN-D4": 272.2, "ωB97M(2)": 296.2}, {"member": "Ti(C5Me5)(NEtMe)3 (Z = C5Me5, pentamethylcyclopentadienyl)", "ωB97M-V": 251.5, "PBE0-D3(BJ)": 245.5, "r²SCAN-D4": 259.7, "ωB97M(2)": 284.0}, {"member": "Ti(NEtMe)4 (Z = NEtMe, ethylmethylamido)", "ωB97M-V": 315.1, "PBE0-D3(BJ)": 315.5, "r²SCAN-D4": 321.9, "ωB97M(2)": 341.8}], "agreement": {"margin": 4.0, "all methods": {"on_each_member's_sign": {"agree": 4, "disagree": 0}, "on_each_pair's_order": {"agree": 5, "disagree": 0, "too_close_to_tell": 1}}, "PBE0-D3(BJ) against ωB97M-V": {"on_each_member's_sign": {"agree": 4, "disagree": 0}, "on_each_pair's_order": {"agree": 5, "disagree": 0, "too_close_to_tell": 1}, "mean_difference": -2.08, "mean_absolute_difference_as_percent_of_the_mean_size": 0.8, "mean_absolute_difference_in_changes_between_members_as_percent_of_their_mean_size": 10.7}, "r²SCAN-D4 against ωB97M-V": {"on_each_member's_sign": {"agree": 4, "disagree": 0}, "on_each_pair's_order": {"agree": 5, "disagree": 0, "too_close_to_tell": 1}, "mean_difference": 9.95, "mean_absolute_difference_as_percent_of_the_mean_size": 3.7, "mean_absolute_difference_in_changes_between_members_as_percent_of_their_mean_size": 12.1}, "ωB97M(2) against ωB97M-V": {"on_each_member's_sign": {"agree": 4, "disagree": 0}, "on_each_pair's_order": {"agree": 5, "disagree": 0, "too_close_to_tell": 1}, "mean_difference": 32.8, "mean_absolute_difference_as_percent_of_the_mean_size": 12.1, "mean_absolute_difference_in_changes_between_members_as_percent_of_their_mean_size": 16.9}}}, {"quantity": "the length of the bond that breaks, in Å", "methods_and_checks": ["Relaxed in PBE0-D3(BJ), in the DFT code. On 33 measured gas-phase bond lengths, PBE0-D3(BJ) is off by a mean of 0.009 Å (0.5%), and passes the marks that were set beforehand."], "members": [{"member": "TiCp(NEtMe)3 (Z = Cp)", "PBE0-D3(BJ)": 1.934}, {"member": "Ti(MeCp)(NEtMe)3 (Z = MeCp, methylcyclopentadienyl)", "PBE0-D3(BJ)": 1.935}, {"member": "Ti(C5Me5)(NEtMe)3 (Z = C5Me5, pentamethylcyclopentadienyl)", "PBE0-D3(BJ)": 1.93}, {"member": "Ti(NEtMe)4 (Z = NEtMe, ethylmethylamido)", "PBE0-D3(BJ)": 1.906}]}]}